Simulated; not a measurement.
{"formula": "ZrGeO4", "space_group": "I4_1/a", "property": "the elastic constants, and the bulk, shear and Young's moduli", "method": {"name": "small strains, starting from the crystal as relaxed in rVV10", "program": "VASP 6.6.1", "run_in": "rVV10", "as_run": ["VASP strained the relaxed crystal, in rVV10."], "in_general": "The cell is strained slightly along each independent direction, its atoms are relaxed, and the elastic constants are read from the stresses, in the ground state's own method and magnetic order. The moduli are Hill's means for a dense polycrystal at 0 K. They say how a perfect crystal gives at first, and nothing of when it yields or breaks. Our DFT code, VASP or ABINIT gives the forces and stresses, and our own scripts fit the constants to them. Outside our DFT code they also relax the atoms, and they correct VASP's stress for its cutoff."}, "notes": ["VASP strained the relaxed crystal, in rVV10."], "structure": {"origin_choice": 2, "cell": {"a": 4.94, "c": 10.735}, "sites": [["Zr", "4a", 0, 0.25, 0.125], ["Ge", "4b", 0, 0.25, 0.625], ["O", "16f", 0.1742, 0.018, 0.293]], "relaxed_in": "rVV10", "starting_structure": "a measured one from the Crystallography Open Database"}, "values": {"bulk_modulus_in_GPa": 203, "shear_modulus_in_GPa": 87, "Young's_modulus_in_GPa": 227}, "notes_on_the_results": {"notes": ["Elastic constants in GPa (atoms relaxed under strains of about 1%, x along a and y in the plane of a and b): C₁₁ = 375, C₁₂ = 159, C₁₃ = 125, C₃₃ = 286, C₄₄ = 69.8, C₆₆ = 95.8, C₁₆ = 20.3.", "A polycrystal, by Hill's mean: bulk modulus 203 GPa, shear modulus 86.6 GPa, Young's modulus 227 GPa, Poisson's ratio 0.31."]}, "run_times": {"this_calculation": ["The learned potential PET-OMat, finite-difference Hessian to precondition DFT's relaxation, 5 runs (12 atoms): 11 to 14 s each on 4 vCPUs (AMD EPYC), summing to 58 s.", "VASP, rVV10 relaxation in a fixed cell for the elastic constants, 5 runs (12 atoms, 144 k-points): from 96 s (2 steps) to 7.0 min (4 steps) on 16 vCPUs, summing to 25 min.", "Together these used 6.6 vCPU-hours."]}}